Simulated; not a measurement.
{"material": "amorphous SiO₂/largely crystalline HfO₂ with an oxide layer of 75% Al and 25% Eu", "family": "dipole layers between amorphous silica and largely crystalline hafnia", "design": {"dopant": "Eu", "codopant": "Al", "share": 75}, "added_cations_1e14_per_cm2": {"Al": 5.44, "Eu": 1.81}, "method": "Learned potentials made this structure. NEP89 quenched the two films, and PET-MAD relaxed them, and then, with every mass set to 25 u, melted the middle of the stack at 5000 K, held it at 3200 K for 4.5 ps, cooled it to 1400 K in 9 ps and then to 100 K, and relaxed it. r²SCAN in VASP at 420 eV (PAW, Γ point, dipole correction) then relaxed it for up to 12 steps, towards 0.12 eV/Å. Atoms tagged 0 stayed where the potentials put them, and those tagged 2 moved as one body. A threshold shift is the vacuum step of a blank, which is the same stack with a layer of HfO₂, less this stack's. The learned potential is poor for open 4f shells, so it melted Y in place of Eu, and only the DFT relaxation tells the two apart. There Eu is trivalent, with its 4f electrons held in the core, so their levels are left out of the gap. Our DFT code has no PAW file of Eu, Gd or Yb with 4f in the core, so VASP calculated these cells. The undoped ones are our DFT code's.", "check_against_measurements": "This method missed its check: for six elements, differences between mean shifts were 0.32 V off, where 0.25 was allowed and predicting no change gives 0.44. That supports a large change's direction, and not its size. The other quantities are unchecked. Measured with Al alone, in other stacks: +40 mV for each 10¹⁴/cm² (Suarez-Segovia et al., IEEE Electron Device Letters), and +0.12 V for 0.56 nm of its oxide (Zheng et al., IEEE Transactions on Electron Devices, 2022). No measured shift was compared for Eu.", "limits": "There is no silicon channel, gate metal or fixed charge, and the layer was put at the interface by hand. The potentials have no explicit long-range electrostatics. PET-MAD's energies favour large dipoles more than r²SCAN's do, so it probably exaggerates differences between layers. The slab's free faces can set its gap. The melt's height is fixed by an assumed volume for each oxide, which the added thickness mostly repeats.", "note": "This is one small glass. Its step scatters from glass to glass by 0.6 to 1.2 V, depending on the layer, so only the mean of many is a prediction. A state's shares are of its weight inside VASP's PAW spheres, and another division would give other shares.", "zero_of_the_shifts": "The blank only adds HfO₂ to HfO₂, which should shift nothing, yet its vacuum step lies 0.26 ± 0.05 V from that of the stack with no layer, for an unknown cause. So the zero of these shifts is unsure by about that much, and those from the blank were mostly more negative than the measured ones.", "threshold_shift_of_all_cells_V": {"mean": 0.061, "standard_error": 0.088, "cells": 125, "mean_from_the_stack_with_no_layer": 0.329}, "r2SCAN": {"vacuum_step_hafnia_less_silica_eV": -1.35, "slab_gap_eV": 4.134, "highest_filled_state_shares": {"O": 0.95, "Si": 0.0, "Hf": 0.05, "Eu": 0.01, "Al": 0.0}, "lowest_empty_state_shares": {"O": 0.14, "Si": 0.0, "Hf": 0.86, "Eu": 0.0, "Al": 0.0}, "threshold_shift_V": 0.18, "largest_force_left_eV_per_angstrom": 0.075, "dopants": {"Al": {"effective_coordination_number": 4.23, "oxygen_bond_angstrom": 1.792, "share_of_its_oxygens_on_Si": 0.25, "share_of_its_oxygens_on_Hf": 0.65}, "Eu": {"effective_coordination_number": 4.7, "oxygen_bond_angstrom": 2.259, "share_of_its_oxygens_on_Si": 0.5, "share_of_its_oxygens_on_Hf": 0.6}}, "Si_O_Si_bridges": 43, "oxygens_on_one_Si": 10, "O_O_bonds": 0}, "structure_from_the_learned_potentials": {"cell_angstrom": [10.5, 10.5, 29.0], "elements": "O O O O O Si Si O O O O O O O Si O O Si O O O Si Si Si Si O O Si O O O Si O Si O O O O O O O Si O O O Si O Si O O Si Si O O Si O Si O O Si Si O O O Si O Si O O Si O Si Hf Hf Hf Hf Hf O O O O Hf O O Hf O Hf Hf Hf O O O O Hf O Hf O O O O O O O O O O O O O O O Hf Hf O Hf O Hf O O O Hf O Hf O O O O Hf O Hf O Hf Hf Hf O O O O O O O O O Hf O O O Eu Eu O O Al Al O O O Al Al O O O Al O Al", "tags": "11101111001111100001111010001011000001101101100001000001001011000110000121212121212221212211122211122221221121121221221211112211111121221221221111111111111111111111", "positions_angstrom": [[7.262, 9.258, 11.916], [2.569, 9.709, 10.849], [2.09, 4.627, 10.215], [6.349, 4.383, 5.932], [6.781, 9.073, 9.304], [8.754, 8.464, 16.175], [3.119, 5.674, 10.885], [5.494, 7.352, 11.886], [3.03, 7.819, 6.285], [0.044, 4.913, 8.663], [0.06, 0.465, 9.867], [8.047, 3.137, 12.723], [8.04, 0.651, 10.342], [6.69, 5.07, 11.793], [6.12, 8.554, 12.802], [4.617, 9.996, 6.453], [5.6, 1.878, 5.939], [1.66, 4.864, 8.719], [2.139, 3.711, 7.687], [4.611, 7.48, 15.305], [2.095, 8.576, 14.309], [6.763, 3.433, 11.796], [2.487, 8.642, 9.676], [7.954, 4.515, 6.197], [5.915, 6.151, 10.878], [3.749, 8.804, 8.634], [10.024, 2.492, 7.618], [2.183, 3.877, 6.066], [6.576, 2.927, 10.229], [4.959, 3.397, 8.012], [6.772, 8.017, 14.174], [9.331, 2.33, 13.437], [3.728, 3.622, 5.636], [8.817, 10.15, 6.333], [9.662, 0.844, 5.601], [1.021, 2.878, 5.471], [1.15, 9.013, 8.632], [4.566, 5.628, 10.169], [6.804, 6.534, 9.613], [2.187, 6.271, 8.124], [9.785, 1.394, 12.165], [3.911, 3.065, 11.936], [5.723, 0.973, 8.412], [9.228, 8.755, 10.162], [4.964, 9.549, 13.349], [6.803, 7.678, 8.484], [1.872, 5.429, 5.658], [10.202, 9.527, 9.115], [5.679, 7.827, 7.315], [2.928, 2.116, 12.825], [5.149, 3.364, 6.384], [10.038, 2.383, 5.991], [9.385, 9.998, 7.834], [8.171, 4.303, 7.812], [5.798, 0.552, 6.829], [4.09, 2.47, 10.377], [9.48, 3.697, 8.56], [8.848, 3.365, 5.451], [8.816, 1.592, 14.761], [4.233, 8.568, 7.12], [7.809, 9.56, 10.448], [9.349, 2.944, 10.002], [7.244, 10.468, 6.45], [8.555, 5.945, 5.68], [9.135, 7.288, 6.4], [3.452, 4.672, 12.192], [5.341, 2.393, 9.26], [8.223, 7.359, 7.758], [0.26, 7.228, 6.577], [1.817, 6.752, 6.613], [8.934, 8.699, 5.598], [9.471, 1.41, 10.585], [0.931, 1.367, 23.113], [5.188, 5.01, 19.272], [3.525, 3.118, 22.028], [2.541, 10.271, 17.682], [8.774, 6.617, 22.005], [4.948, 4.054, 15.315], [2.409, 4.866, 21.733], [6.336, 6.792, 19.595], [7.654, 4.868, 21.72], [2.38, 3.086, 18.494], [4.896, 3.122, 23.502], [7.338, 10.112, 23.538], [6.19, 1.366, 23.124], [6.465, 10.445, 19.502], [3.526, 6.619, 22.025], [7.795, 6.491, 18.179], [8.772, 10.117, 22.004], [2.083, 3.115, 23.549], [0.179, 3.156, 13.82], [0.932, 6.743, 19.348], [1.134, 9.918, 19.296], [6.191, 4.867, 23.122], [10.14, 3.117, 23.48], [0.935, 4.865, 23.115], [8.944, 1.601, 17.749], [4.054, 1.718, 17.856], [7.903, 7.032, 16.162], [4.936, 1.374, 21.543], [4.936, 8.368, 21.541], [7.339, 6.617, 23.536], [2.081, 6.618, 23.542], [3.702, 4.608, 17.731], [7.655, 8.367, 21.717], [10.183, 1.371, 21.523], [0.953, 3.067, 19.883], [8.98, 3.022, 19.867], [10.183, 8.371, 21.525], [6.725, 2.328, 17.0], [8.685, 4.669, 18.046], [6.192, 8.365, 23.12], [10.307, 8.498, 19.465], [7.339, 3.118, 23.538], [0.935, 8.368, 23.113], [3.711, 6.446, 19.697], [3.524, 10.12, 22.024], [4.895, 10.12, 23.496], [1.021, 9.921, 16.598], [2.08, 10.118, 23.546], [4.936, 2.017, 15.987], [6.358, 3.236, 19.365], [5.262, 1.492, 19.51], [3.881, 10.106, 19.654], [10.142, 6.618, 23.479], [4.895, 6.619, 23.501], [1.169, 4.662, 17.947], [5.669, 9.343, 15.584], [9.143, 10.126, 19.922], [2.424, 6.347, 18.128], [1.29, 0.554, 14.095], [10.263, 4.767, 19.435], [8.772, 3.118, 22.005], [10.286, 1.271, 19.312], [2.407, 1.37, 21.73], [10.183, 4.866, 21.527], [1.395, 1.488, 17.967], [2.41, 8.371, 21.732], [4.933, 4.872, 21.542], [2.653, 2.868, 15.57], [10.139, 10.123, 23.478], [7.654, 1.367, 21.727], [5.658, 8.634, 17.503], [5.472, 8.766, 19.432], [3.967, 10.478, 16.027], [6.216, 0.811, 15.141], [9.248, 8.154, 17.746], [6.146, 6.006, 15.278], [2.919, 10.172, 12.847], [6.176, 5.455, 17.482], [2.533, 7.184, 10.605], [0.765, 9.602, 14.949], [1.645, 2.28, 14.166], [9.01, 6.56, 19.877], [9.806, 8.642, 15.009], [5.417, 2.913, 12.563], [2.899, 7.631, 15.526], [7.886, 3.004, 18.341], [2.75, 8.137, 17.294], [2.459, 5.966, 15.891], [7.765, 9.768, 16.251], [3.33, 4.469, 15.883], [3.811, 3.184, 19.95], [7.909, 1.117, 16.164]]}, "structure_after_r2SCAN": {"cell_angstrom": [10.5, 10.5, 29.0], "elements": "O O O O O Si Si O O O O O O O Si O O Si O O O Si Si Si Si O O Si O O O Si O Si O O O O O O O Si O O O Si O Si O O Si Si O O Si O Si O O Si Si O O O Si O Si O O Si O Si Hf Hf Hf Hf Hf O O O O Hf O O Hf O Hf Hf Hf O O O O Hf O Hf O O O O O O O O O O O O O O O Hf Hf O Hf O Hf O O O Hf O Hf O O O O Hf O Hf O Hf Hf Hf O O O O O O O O O Hf O O O Eu Eu O O Al Al O O O Al Al O O O Al O Al", "tags": "11101111001111100001111010001011000001101101100001000001001011000110000121212121212221212211122211122221221121121221221211112211111121221221221111111111111111111111", "positions_angstrom": [[7.243, 9.352, 11.838], [2.537, 9.775, 10.789], [2.072, 4.648, 10.224], [6.349, 4.383, 5.932], [6.761, 9.078, 9.272], [8.557, 8.469, 15.879], [3.102, 5.718, 10.857], [5.45, 7.42, 11.754], [3.03, 7.819, 6.285], [0.044, 4.913, 8.663], [0.06, 0.478, 9.853], [7.981, 3.206, 12.651], [8.031, 0.684, 10.21], [6.54, 5.096, 11.812], [6.059, 8.646, 12.64], [4.617, 9.996, 6.453], [5.6, 1.878, 5.939], [1.66, 4.864, 8.719], [2.139, 3.711, 7.687], [4.46, 7.536, 14.976], [1.9, 8.643, 14.141], [6.677, 3.455, 11.767], [2.481, 8.67, 9.662], [7.954, 4.515, 6.197], [5.859, 6.171, 10.813], [3.749, 8.804, 8.634], [10.024, 2.492, 7.618], [2.183, 3.877, 6.066], [6.534, 2.953, 10.209], [4.959, 3.397, 8.012], [6.683, 8.126, 14.023], [9.229, 2.37, 13.357], [3.728, 3.622, 5.636], [8.817, 10.15, 6.333], [9.662, 0.844, 5.601], [1.021, 2.878, 5.471], [1.15, 9.013, 8.632], [4.521, 5.655, 10.078], [6.812, 6.512, 9.59], [2.187, 6.271, 8.124], [9.684, 1.393, 12.122], [3.85, 3.111, 11.911], [5.723, 0.973, 8.412], [9.214, 8.768, 10.153], [4.897, 9.639, 13.143], [6.803, 7.678, 8.484], [1.872, 5.429, 5.658], [10.202, 9.527, 9.115], [5.679, 7.827, 7.315], [2.812, 2.234, 12.815], [5.149, 3.364, 6.384], [10.038, 2.383, 5.991], [9.385, 9.998, 7.834], [8.171, 4.303, 7.812], [5.798, 0.552, 6.829], [4.044, 2.496, 10.361], [9.48, 3.697, 8.56], [8.848, 3.365, 5.451], [8.677, 1.631, 14.651], [4.233, 8.568, 7.12], [7.806, 9.603, 10.376], [9.341, 2.967, 9.999], [7.244, 10.468, 6.45], [8.555, 5.945, 5.68], [9.135, 7.288, 6.4], [3.471, 4.746, 12.169], [5.308, 2.389, 9.25], [8.223, 7.359, 7.758], [0.26, 7.228, 6.577], [1.817, 6.752, 6.613], [8.934, 8.699, 5.598], [9.451, 1.426, 10.533], [0.724, 1.41, 22.753], [5.003, 5.071, 18.971], [3.318, 3.161, 21.668], [2.348, 10.28, 17.48], [8.566, 6.661, 21.645], [4.75, 4.035, 15.064], [2.202, 4.909, 21.372], [6.14, 6.825, 19.293], [7.447, 4.912, 21.36], [2.173, 3.111, 18.11], [4.689, 3.165, 23.141], [7.131, 10.155, 23.178], [5.983, 1.409, 22.764], [6.244, 10.49, 19.191], [3.319, 6.662, 21.665], [7.595, 6.526, 17.874], [8.564, 10.16, 21.644], [1.875, 3.158, 23.189], [0.045, 3.244, 13.721], [0.737, 6.807, 19.027], [0.971, 9.99, 19.093], [5.984, 4.91, 22.761], [9.933, 3.16, 23.12], [0.728, 4.908, 22.755], [8.74, 1.649, 17.481], [3.849, 1.729, 17.561], [7.775, 6.998, 15.863], [4.728, 1.417, 21.183], [4.729, 8.411, 21.181], [7.132, 6.661, 23.176], [1.874, 6.661, 23.182], [3.528, 4.683, 17.47], [7.448, 8.41, 21.357], [9.975, 1.414, 21.163], [0.746, 3.105, 19.494], [8.792, 3.073, 19.553], [9.976, 8.414, 21.165], [6.473, 2.297, 16.841], [8.492, 4.706, 17.739], [5.985, 8.408, 22.76], [10.131, 8.561, 19.118], [7.132, 3.162, 23.178], [0.727, 8.412, 22.752], [3.518, 6.496, 19.408], [3.317, 10.164, 21.664], [4.688, 10.164, 23.136], [0.764, 9.722, 16.52], [1.873, 10.161, 23.185], [4.74, 2.036, 15.733], [6.168, 3.32, 19.11], [5.093, 1.577, 19.168], [3.677, 10.111, 19.29], [9.934, 6.662, 23.119], [4.688, 6.662, 23.141], [0.995, 4.73, 17.633], [5.511, 9.383, 15.352], [8.952, 10.168, 19.571], [2.244, 6.402, 17.854], [1.114, 0.652, 14.108], [10.078, 4.822, 19.089], [8.565, 3.161, 21.645], [10.103, 1.31, 18.996], [2.2, 1.413, 21.37], [9.976, 4.909, 21.167], [1.198, 1.481, 17.634], [2.203, 8.414, 21.372], [4.726, 4.915, 21.182], [2.437, 2.962, 15.524], [9.932, 10.166, 23.118], [7.447, 1.41, 21.366], [5.544, 8.6, 17.217], [5.283, 8.8, 19.127], [3.766, 10.512, 15.719], [6.06, 0.848, 14.934], [9.021, 8.167, 17.459], [6.021, 6.0, 14.911], [2.813, 10.273, 12.818], [5.994, 5.477, 17.176], [2.521, 7.225, 10.606], [0.564, 9.635, 14.823], [1.479, 2.358, 14.12], [8.818, 6.603, 19.542], [9.604, 8.694, 14.713], [5.349, 2.898, 12.538], [2.768, 7.687, 15.294], [7.689, 3.062, 18.071], [2.692, 8.175, 17.057], [2.307, 6.031, 15.628], [7.578, 9.781, 16.019], [3.186, 4.547, 15.669], [3.588, 3.196, 19.599], [7.694, 1.115, 15.977]]}, "run_times": ["melt and quench of 2 cells with the learned potential PET-MAD, 64 runs (164 atoms): 3,118 to 6,490 s each on 4 vCPUs (AMD EPYC).", "r²SCAN relaxation in VASP, 128 runs (164 atoms): 824 to 10,440 s each on 16 vCPUs (AMD EPYC, Intel Xeon).", "HSE06 single point in VASP, 4 runs (164 atoms): 1,146 to 2,116 s each on 16 vCPUs (AMD EPYC)."]}